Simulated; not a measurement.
{"formula": "NaCeON", "space_group": "R-3m", "property": "relaxed structure and formation energy", "method": {"name": "r²SCAN", "program": "dft", "known_error": "On compounds other than oxides and halides in our tests, it missed measured formation enthalpies by 0.06 eV per atom and volumes by 1.6% on average. Its competing phases and elements may have used any of our builds. Put on one zero, their energies agreed within 0.13 meV per atom in nine of ten, but about one magnetic run in fifty ended in another state."}, "notes": ["A learned potential took the relaxation's first steps, and DFT finished it. No distortion of lower symmetry was looked for, except any that an order of spins or orbitals brings, so the crystal may be unstable against one.", "The hull is built from a list of measured and predicted phases of these elements, in the same method. Most of those were relaxed by a learned potential and then loosely by DFT, which in a few left the potential's cell as it was.", "The formation energy is relative to bcc Na, fcc Ce, O₂ molecules and N₂ molecules.", "Our list of phases has no other structure of this formula, so none was compared.", "The gap in r²SCAN is typically 20 to 30% too narrow, by our tests."], "structure": {"cell": {"a": 3.806, "c": 27.385}, "sites": [["Na", "6c", 0, 0, 0.197], ["Ce", "6c", 0, 0, 0.3863], ["O", "6c", 0, 0, 0.1087], ["N", "6c", 0, 0, 0.3013]], "relaxed_in": "r²SCAN", "before_relaxation": {"source": "a calculated one from the Alexandria database", "space_group": "R-3m", "cell": {"a": 3.826, "c": 27.744}, "sites": [["Na", "6c", 0, 0, 0.1974], ["Ce", "6c", 0, 0, 0.3857], ["O", "6c", 0, 0, 0.1079], ["N", "6c", 0, 0, 0.3019]]}}, "values": {"formation_energy_eV_per_atom": -1.905, "energy_above_hull_meV_per_atom": 90, "cohesive_energy_eV_per_atom": 5.07, "band_gap_eV": 1.26, "gap_is_direct": false, "least_direct_gap_eV": 1.33, "density_g_per_cm3": 5.6, "volume_Å3_per_atom": 14.31, "magnetic_order": "none", "dimensions_of_bonding": 3, "is_polar": false, "nearest_neighbours_Å": {"Ce–N": 2.27, "Na–O": 2.32}, "neighbours": {"Na": "4 O (3 at 2.32 and 1 at 2.42 Å), 3 Na at 2.75 Å and 1 N at 2.86 Å [distorted NaO₄N trigonal bipyramid]", "Ce": "4 N (3 at 2.27 and 1 at 2.33 Å) and 3 O at 2.68 Å", "O": "4 Na (3 at 2.32 and 1 at 2.42 Å) and 3 Ce at 2.68 Å", "N": "4 Ce (3 at 2.27 and 1 at 2.33 Å) and 1 Na at 2.86 Å"}, "shortest_distances_of_other_pairs_Å": {"Na–Ce": 3.17, "Ce–Ce": 3.64}, "lowest_mixture_of_other_formulas": [{"formula": "NaCe2N3", "space_group": "Immm", "share_of_atoms": 0.5, "formation_energy_eV_per_atom": -1.317, "structure_is_from": "our own calculations"}, {"formula": "Na2CeO3", "space_group": "C2/c", "share_of_atoms": 0.5, "formation_energy_eV_per_atom": -2.673, "structure_is_from": "the Materials Project"}], "energy_above_that_mixture_meV_per_atom": 90}, "notes_on_the_results": {"notes": ["Through its 4 O and 1 N, Na shares faces with 3 Ce, edges with 3 Na, and corners with 6 Na (Na–O–Na 110°) and 7 Ce. Through its 3 O and 4 N, Ce shares faces with 3 Na, edges with 9 Ce, and corners with 7 Na.", "No moments survive from a start with parallel spins.", "The band gap is indirect, from a point near k = (0.33, 0.33, 0) to Γ. The least direct gap lies at a point near k = (0.33, 0.33, 0.5). Here k is in the reciprocal axes of the conventional cell."]}, "run_times": {"relaxation_and_ground_state": ["The learned potential PET-MAD, first guess at the structure, which DFT may not use (8 atoms): 12 s on 4 vCPUs (AMD EPYC).", "r²SCAN single point, 2 runs (8 atoms): 6 s (100 k-points, spin-polarised) and 11 s (432 k-points) on 4 vCPUs (Intel Xeon).", "r²SCAN relaxation (8 atoms, 100 k-points, 7 steps): 13 s on 4 vCPUs (Intel Xeon).", "r²SCAN single point with band energies, 2 runs (8 atoms, 100 k-points): 12 s (bands at 81 k-points) and 12 s (bands at 43 k-points) on 4 vCPUs (Intel Xeon).", "Together these used 4.4 vCPU-minutes."]}}